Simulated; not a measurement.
{"formula": "BaLaIn2Sn2", "space_group": "P-3m1", "property": "optical response and colour of a metal", "method": {"name": "r²SCAN", "program": "dft", "known_error": "In our tests on 21 metals, its reflectance near 633 nm missed the measured one by 4 percentage points in the median, but by 19 to 28 in copper, TiN and AuAl₂, and in an earlier test by 38 in VN."}, "notes": ["The spectrum is that of independent particles, without local fields or spin–orbit coupling. The free electrons' damping isn't calculated, but taken as 0.1 eV. The transitions between bands are smeared by 0.1 eV, and their lifetimes, which would smooth peaks and dips, are left out.", "A reflectance is a flat surface's at normal incidence, and the colour is that of its mirror reflection in daylight. They and ε are means over polarisations. The film is free-standing and has that mean ε, and the sunlight is AM1.5G. The sphere is far smaller than the wavelength, and a value for a range is a mean over photon energy.", "r²SCAN misplaces the f levels of La, so the transitions from or to them are unreliable.", "The lowest plasmon is taken as the first energy at which ε₁ rises through zero with an ε₂ under 2, or under 5 if that zero is sharp. The strongest peak of energy loss can lie far higher. Over 8 eV ε₁ often grazes zero, so the plasmon can be many eV wide, and another zero could have counted. Its energy hasn't been tested against measurement."], "values": {"unscreened_plasma_energy_of_free_electrons_eV": 3.27, "least_unscreened_plasma_energy_over_polarisations_eV": 3.18, "polarisation_of_plasmon_and_onset": "none, as they are those of the mean ε", "lowest_plasmon_eV": 11.01, "interband_onset_eV": null, "reflectance_percent": {"450 nm": 48, "550 nm": 47, "633 nm": 46, "650 nm": 46}, "permittivity_at_633_nm": {"ε1": 8.6, "ε2": 18}, "interband_ε2": {"0.5 eV": 3.8, "0.75 eV": 3.8, "1 eV": 12, "1.25 eV": 15, "1.5 eV": 17, "2 eV": 18, "3 eV": 17, "5 eV": 7.0}, "colour_CIELAB": {"L*": 74, "a*": 0, "b*": -1, "C*": 1}, "sunlight_absorbed_by_an_opaque_piece_percent": 53, "daylight_through_a_10_nm_film_percent": 24, "width_of_hyperbolic_range_eV": 0.03, "absorption_of_a_small_sphere_in_water_um2_per_um3": {"400 to 700 nm": 12, "700 to 1350 nm": 4.5}, "mean_interband_ε2_from_800_to_2500_nm": 10}, "structure": {"cell": {"a": 4.731, "c": 10.246}, "sites": [["Ba", "1a", 0, 0, 0], ["La", "1b", 0, 0, 0.5], ["In", "2d", "1/3", "2/3", 0.22], ["Sn", "2d", "1/3", "2/3", 0.6841]], "relaxed_in": "r²SCAN", "starting_structure": "a calculated one from the Alexandria database"}, "ground_state": {"method": "r²SCAN", "program": "dft", "energy_above_hull_meV_per_atom": 33, "magnetic_order": "none"}, "notes_on_the_results": {"notes": ["The free electrons' plasma energy is 3.27 eV (3.2 across c and 3.4 along c). The mean ε₁ first rises through zero at 0.71 eV, but with an ε₂ of 6.3 that is too damped to count as a plasmon. The lowest zero that is sharp, or has little loss, is the plasmon at 11.01 eV. By axis, the lowest plasmons are: none under 8 eV (a zero at 0.66 eV is too damped) across c and 0.85 eV along c.", "Up to 8 eV, the mean ε₂ of the transitions between bands has a local peak of 18 at 2.1 eV. It is already over 1 at 0.3 eV, the lowest energy that is looked at, so no onset is given. A clear window, in which it stays under 1 just above the plasmon, is looked for only where the plasmon lies under 5 eV.", "At 633 nm, by axis, ε is 9.1 + 22i across c and 7.5 + 11i along c. Depending on the polarisation, it reflects 50% across c and 38% along c, a contrast of 12 points.", "Between 0.5 and 5 eV, a small sphere of it in water absorbs with its most prominent peak at 0.79 eV, where its cross-section for each volume is 9.2 μm² per μm³ and ε is −3.3 + 3.8i for the polarisation that absorbs most. By 5 eV that cross-section has risen further, to 73. The sphere's plasmon needs ε₁ near −3.5 and a small ε₂.", "From 2.88 eV to 3.96 eV, ε₁ is negative for one polarisation and positive for another, and that is the widest of several such stretches. But to count as hyperbolic it has to be larger in size than ε₂ in both, and no such range is 0.05 eV wide. Within that stretch it comes nearest at 3.10 eV, where ε is −3.4 + 17i across c and 3.0 + 15i along c."]}, "run_times": {"this_property": ["r²SCAN single point with independent-particle optics (6 atoms, 405 k-points, 109 bands, k·p interpolation between the k-points): 59 s on 4 vCPUs (AMD EPYC)."]}}